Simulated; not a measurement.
{"formula": "RuTaO4", "space_group": "I4_1md", "property": "electric field gradients and quadrupole couplings", "method": {"name": "r²SCAN", "program": "dft", "known_error": "In our tests on 74 crystals, none a known magnet or with a U, 83 quadrupole couplings lay typically 10% from the measured ones, but small ones can be far off, and in four salts with nearly degenerate d orbitals Fe's Mössbauer splittings were mostly 1.6 to 3 times too large."}, "notes": ["The gradients are for atoms at rest. Vzz is the tensor's principal value of largest size. A coupling is the size of eQVzz/h, for the isotope's tabulated quadrupole moment Q (Stone, IAEA, INDC(NDS)-0833, 2021). A site's number counts its element's sites in the structure's order.", "Spin–orbit coupling is left out, which can move the gradients at and beside Ta. In our tests it moved some heavy elements' by next to nothing, and Bi's in Bi₂Se₃ by over half.", "The gradients are those of the magnetic state, whose order, uneven filling of the orbitals or slight distortion can give a site a gradient or an asymmetry that the structure's symmetry forbids. Where it makes a site's atoms differ, the largest is given. An NQR line leaves out the hyperfine field of that order, which would split it.", "The remaining notes are on the crystal's structure and ground state.", "Without a U, r²SCAN can turn an insulating oxide or halide with moments into a metal.", "The magnetic orders were compared without spin–orbit coupling, which is strong on Ru, and can change which is lowest.", "r²SCAN can give a metal moments that are too large, or that the real one lacks, and can choose the wrong order."], "caution": "Some of these results are doubtful; see the notes after them.", "values": {"sites": {"Ru": {"Vzz_1e21_V_per_m2": 7.96, "asymmetry": 0.46, "isotope": "101Ru", "quadrupole_coupling_size_MHz": 88.5, "highest_NQR_line_MHz": 25.6}, "Ta": {"Vzz_1e21_V_per_m2": -13.8, "asymmetry": 0.47, "isotope": "181Ta", "quadrupole_coupling_size_MHz": 1060, "highest_NQR_line_MHz": 222}, "O1": {"Vzz_1e21_V_per_m2": 5.31, "asymmetry": 0.73, "Vzz_axis": "towards a neighbouring Ru", "isotope": "17O", "quadrupole_coupling_size_MHz": 3.29, "highest_NQR_line_MHz": 0.91}, "O2": {"Vzz_1e21_V_per_m2": 6.85, "asymmetry": 0.52, "Vzz_axis": "at 75° to its shortest bond (to Ta)", "isotope": "17O", "quadrupole_coupling_size_MHz": 4.24, "highest_NQR_line_MHz": 1.21}}}, "structure": {"cell": {"a": 6.762, "c": 5.887}, "sites": [["Ru", "4a", 0, 0, 0], ["Ta", "4a", 0, 0, 0.4779], ["O", "8b", 0, 0.2011, 0.7364], ["O", "8b", 0, 0.2097, 0.2547]], "relaxed_in": "r²SCAN", "starting_structure": "a calculated one from the Alexandria database"}, "ground_state": {"method": "r²SCAN", "program": "dft", "energy_above_hull_meV_per_atom": 33, "magnetic_order": "ferromagnetic", "kind_of_order_is_decided_in_this_method": false}, "notes_on_the_results": {"notes": ["By Löwdin's projections, O1's p orbital along the axis of Vzz holds 1.58 electrons, and the two across it 1.70 each on average; O2's p orbital along the axis of Vzz holds 1.54 electrons, and the two across it 1.68 each on average. These counts move charge from anions to cations, so they compare only between sites with like neighbours, and to about 0.03 electron. In our tests an imbalance of under 0.2 electron followed the gradient poorly.", "At Ru and Ta, a coarser mesh of k-points may change the gradient by up to a quarter, or by 0.04 × 10²¹ V/m² where it is small.", "The remaining notes are on the crystal's structure and ground state.", "The magnetic order is undecided, since the lowest states are too close to rank with confidence.", "The gap depends on the order: in r²SCAN and on the same k-points, another state, with opposed spins and no net moment, has a gap of 0.33 eV."]}, "run_times": {"this_property": ["r²SCAN single point with electric field gradients, 2 runs (12 atoms, spin-polarised): 21 s (9×9×9 k-mesh) and 39 s (1,372 k-points) on 16 vCPUs (AMD EPYC).", "r²SCAN single point (12 atoms, 768 k-points, spin-polarised): 33 s on 16 vCPUs (AMD EPYC).", "Together these used 25 vCPU-minutes."]}}